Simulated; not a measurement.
{"formula": "Na2MgSi5O12", "space_group": "P2/c", "property": "point defect", "of": {"defect": "Na on Mg's site"}, "method": {"name": "r²SCAN supercell at one k-point, searched from several starting structures in PBEsol, corrected for its size, and set against HSE06's band edges", "program": "VASP 6.6.1, with our DFT code for the band edges and the permittivity, and pydefect 0.10.1 for the correction"}, "notes": ["Charges from +1 to −1 were calculated, in a supercell of 120 atoms whose images lie 10.1 Å apart. There, at one mean-value k-point, away from Γ, VASP relaxed eleven defect structures with PBEsol, and then, with r²SCAN, the best at each charge that the defect held. A relaxation stops, often at its first step in the second functional, once it is predicted to gain under 4 meV more in the first or 8 meV in the second, and that gain is counted. One that runs out of steps may have up to 50 meV left. The size correction (after Kumagai and Oba) uses a static permittivity of 6.5 to 7.7 by axis.", "Each charge's spin was chosen at a k-point that splits degenerate levels, and in PBEsol unless another came close there, so a higher one may be the true one. Only the nearest neighbours are listed, so longer bonds may be left out. HSE06 often makes so wide a gap too narrow, by a few tenths of an eV or, in the widest, by over 2 eV, so levels may lie further from one edge or both than is given, and one just inside the true gap may be missed. The edges' error also passes into the formation energies of charged states, and of those with a shallow or localised carrier.", "The remaining notes are on the crystal's structure and ground state.", "The gap in r²SCAN is typically 20 to 30% too narrow, by our tests."], "caution": "Some of these results are doubtful; see the notes after them.", "values": {"host_band_gap_eV": 7.0, "stable_charges": [0, -1], "further_charges_may_be_stable": true, "transition_levels": [{"charges": "0/-1", "above_valence_band_eV": 1.35, "below_conduction_band_eV": 5.65}], "formation_energy_with_fermi_level_at_valence_band_top_eV": {"0": 2.44, "-1": 3.79}, "formation_energy_with_fermi_level_in_mid_gap_eV": 0.29, "growth_for_these_energies": {"favours_the_defect": "most", "chemical_potentials_from_elements_at_0_K_eV": {"Na": -2.66, "Mg": -5.18}, "in_equilibrium_with": ["the phases into which the crystal would decompose, in its place", "O₂ gas at 1000 K and 1 bar", "solid SiO₂ from the Materials Project", "solid Na₂Si₂O₅ from the Materials Project", "solid Na₂Mg₂Si₆O₁₅"]}, "opposite_growth": {"chemical_potentials_from_elements_at_0_K_eV": {"Na": -0.95, "Mg": -1.75}, "in_equilibrium_with": ["the phases into which the crystal would decompose, in its place", "elemental Si", "solid SiO₂ from the Materials Project", "solid Na₂Si₂O₅ from the Materials Project", "solid Na₂Mg₂Si₆O₁₅"], "adds_to_formation_energy_eV": 1.72}, "unpaired_electrons": {"0": 1, "-1": 0}, "capture_of_a_carrier": {"charge_before": 0, "captures": "electron", "zero_phonon_line_eV": 5.65, "relaxation_energy_eV": 0.9, "mean_phonon_energy_meV": 83, "huang_rhys_factor": 10.8, "classical_barrier_to_nonradiative_capture_eV": 6.32, "emission_peak_if_radiative_eV": 4.76, "emission_width_at_300_K_eV": 0.67}}, "structure": {"cell": {"a": 5.272, "b": 8.629, "c": 9.236, "beta": 104.62}, "sites": [["Na", "2e", 0, 0.052, 0.25], ["Na", "2f", 0.5, 0.4571, 0.25], ["Mg", "2e", 0, 0.6553, 0.25], ["Si", "2f", 0.5, 0.8469, 0.25], ["Si", "4g", 0.1989, 0.3351, 0.4628], ["Si", "4g", 0.3182, 0.1515, 0.0448], ["O", "4g", 0.0854, 0.2472, 0.0924], ["O", "4g", 0.1929, 0.4942, 0.9018], ["O", "4g", 0.2606, 0.1558, 0.8621], ["O", "4g", 0.3004, 0.307, 0.6439], ["O", "4g", 0.3168, 0.0151, 0.6243], ["O", "4g", 0.3994, 0.2336, 0.3872]], "relaxed_in": "r²SCAN", "starting_structure": "a measured one from the Crystallography Open Database"}, "ground_state": {"method": "r²SCAN", "program": "our DFT code", "energy_above_hull_meV_per_atom": 13, "magnetic_order": "none"}, "notes_on_the_results": {"notes": ["Aligned by the mean electrostatic potential, HSE06's valence-band top lies 0.86 eV below r²SCAN's, and its conduction-band bottom 0.22 eV above r²SCAN's, whose gap is 5.92 eV with the supercell's settings. Unless it is said below, a deep level stays put while those edges move, so its depth changes by that edge's shift.", "At a charge of −1, it has 6 O at 2.15 to 2.31 Å, where Mg had 6 O at 1.99 to 2.21 Å. At a charge of 0, with one unpaired electron and 62% of the atoms' spin on two O, it has 6 O at 2.17 to 2.30 Å, where Mg had 6 O at 1.99 to 2.21 Å. At a charge of +1, with two unpaired electrons and 79% of the atoms' spin on four O, it has 6 O at 2.17 to 2.28 Å, where Mg had 6 O at 1.99 to 2.21 Å.", "These energies put the crystal 13 meV per atom above its competing phases of other formulas, which is within the functional's error, so it is taken as level with them, which narrows the chemical potentials' range or fixes them.", "At a charge of 0 the defect can capture an electron from the conduction-band bottom, which frees 5.65 eV. The atoms then move, by 1.8 amu^½ Å in mass-weighted distance, and give 0.90 eV to phonons, so the emission peaks at 4.76 eV. Of that relaxation, 0.38 eV is the correction for the cell's size, mostly for the ions' polarisation beyond it. The motion and its forces are only those within the cell. By the forces that set off that motion, the phonons' mean energy is 83 meV, and so the Huang–Rhys factor is 11. That makes the band 0.64 eV wide at half its height in the cold, and 0.67 eV at 300 K. The two states' parabolas cross 6.3 eV up, which is the classical barrier to capture without light. Any error in HSE06's gap passes into these energies. Stiff modes rule the phonons' mean energy, so the Huang–Rhys factor is a lower bound. The electron is taken from its band's edge, though by this method it first traps itself in this crystal, by perhaps 0.61 eV, which would lower the zero-phonon line by as much. In our tests in GaN, this method's emission peaks were 0.15 to 0.9 eV too low.", "At a charge of +1, but for the move of the valence-band top to HSE06's, holes are bound hardly more deeply than in the perfect crystal, if at all, and may lie on the host. So that charge isn't counted. Whether a charge more positive than 0 is stable isn't known, since that turns on an energy that this method can't give.", "These numbers aren't settled, and are only for information. With the Fermi level at the valence-band top, the formation energy came out at 1.57 eV at a charge of +1. Counted from the valence-band top, the runs put the level (+1/0) at 0.87 eV.", "O₂ is taken as no richer than at 1000 K and 1 bar, and all else is at 0 K. With the Fermi level less than 3.21 eV below the conduction-band bottom its energy is below zero, so it would form until it had pushed the Fermi level back."], "on_the_method": {"known_error": "This sort of defect wasn't checked systematically, but donors' levels deeper than 0.1 eV were 0.4 eV from measured ones on average, and anion vacancies' 0.6 eV; formation energies were 0.5 eV off for Schottky and Frenkel pairs, nearly all in halides, and a like calculation of neutral oxygen vacancies was 0.8 eV off."}}, "run_times": {"this_property": ["Our DFT code, r²SCAN single point (40 atoms, 24 k-points): 16 s on 4 vCPUs (AMD EPYC).", "Our DFT code, HSE06 single point with band energies (40 atoms, 16 k-points, bands at 1 k-point): 2.4 min on 16 vCPUs (Intel Xeon).", "Our DFT code, r²SCAN single point with band energies (40 atoms, 54 k-points, bands at 4 k-points): 10 s on 16 vCPUs (Intel Xeon).", "Our DFT code, r²SCAN DFPT Γ-point phonons, permittivity and Born charges with their ground state (40 atoms, 24 k-points, further k-points of its own for the field's response): 1.7 min on 16 vCPUs (AMD EPYC).", "pydefect, finite-size charge corrections, 12 runs: 3 to 4 s each on 4 vCPUs (AMD EPYC), summing to 39 s.", "Its runs, timed or not, include those on the perfect crystal, and any on an element, but not those behind its hull of competing phases."]}}